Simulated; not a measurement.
{"series": "Ions by the loss of CO from MnH(CO)ₙ, in the gas", "what_changes": "the number of CO ligands, n", "about": "These values are gathered from the members' own records, and the series may have further members that aren't given here. A pair of members is compared in the methods that have both. The methods disagree on it if two put it in opposite orders, each by more than any stated margin, and it's otherwise too close to tell if one is within that margin. Signs are counted likewise. A percentage is null where the mean size is within the margin. Agreement between methods doesn't show that they're right.", "quantities": [{"quantity": "the threshold at 0 K of dissociative ionisation, in eV", "methods_and_checks": ["A threshold is the least energy that an electron has to bring for the parts at rest, with no barrier or resonance calculated, and a negative one means that the step gives out energy. Single points in PySCF, in a triple-zeta basis with diffuse functions (quadruple zeta for CCSD(T)), on ωB97X-D3(BJ) structures, with a shared spin–orbit shift and, unless the value is vertical, zero-point energy. A member may never have been made. Each ion has the lowest form that any start reached. Other isomers weren't searched for, and may lie lower. The check that follows covers only the members that are marked as within it. On 16 measured thresholds of dissociative ionisation (of halomethanes, three hydrides and three carbonyls), ωB97M-V is off by a mean of 0.25 eV (2.1%), which passes the limit of 3% that was set beforehand, as do its trends."], "members": [{"member": "e⁻ + MnH(CO) → MnH⁺ + CO + 2 e⁻", "note": "In the reference determinant of CCSD(T), MnH(CO) is a mixture of spins (⟨S²⟩ is 6.69, against 6.00 for a pure quintet), which makes CCSD(T) and B2GP-PLYP-D3(BJ) less sure.", "ωB97M-V": 7.67, "PBE0-D3(BJ)": 7.9, "r²SCAN-D4": 8.21, "B2GP-PLYP-D3(BJ)": 7.43, "CCSD(T)": 7.53}, {"member": "e⁻ + MnH(CO)2 → MnH(CO)⁺ + CO + 2 e⁻", "note": "The methods disagree on the spin of MnH(CO)2: the triplet is lower in r²SCAN-D4 and B2GP-PLYP-D3(BJ), by up to 0.12 eV. The relaxed MnH(CO)2 is taken as the quintet in every method. In the reference determinant of B2GP-PLYP-D3(BJ), MnH(CO)2 is a mixture of spins (⟨S²⟩ is 6.59, against 6.00 for a pure quintet), which makes B2GP-PLYP-D3(BJ) less sure.", "ωB97M-V": 7.34, "PBE0-D3(BJ)": 7.64, "r²SCAN-D4": 8.04, "B2GP-PLYP-D3(BJ)": 7.07, "CCSD(T)": 7.18}, {"member": "e⁻ + MnH(CO)3 → MnH(CO)2⁺ + CO + 2 e⁻", "note": "The methods disagree on the spin of MnH(CO)3: the singlet is lower in B2GP-PLYP-D3(BJ), by up to 0.39 eV. The relaxed MnH(CO)3 is taken as the triplet in every method. CCSD(T) is unsure, since its triples move it by 1.23 eV for this value. Its own record has more doubts.", "ωB97M-V": 7.37, "PBE0-D3(BJ)": 7.97, "r²SCAN-D4": 8.86, "B2GP-PLYP-D3(BJ)": 7.69, "CCSD(T)": 7.5}, {"member": "e⁻ + MnH(CO)4 → MnH(CO)3⁺ + CO + 2 e⁻", "note": "The methods disagree on the spin of MnH(CO)3⁺: the quartet is lower in PBE0-D3(BJ) and r²SCAN-D4, by up to 0.36 eV. The relaxed MnH(CO)3⁺ is taken as the sextet in every method. ωB97M-V is 0.63 eV from CCSD(T) for this value, so the main value is unsure. Its own record has more doubts.", "ωB97M-V": 8.06, "PBE0-D3(BJ)": 8.74, "r²SCAN-D4": 10.01, "B2GP-PLYP-D3(BJ)": 9.56, "CCSD(T)": 8.69}, {"member": "e⁻ + MnH(CO)5 → MnH(CO)4⁺ + CO + 2 e⁻", "note": "The methods disagree on the spin of MnH(CO)4⁺: the doublet is lower in r²SCAN-D4, by up to 0.24 eV. The relaxed MnH(CO)4⁺ is taken as the quartet in every method. ωB97M-V lies 0.63 eV outside the other functionals' range for this value, so the main value is unsure. In smaller compounds of transition metals where it did so, CCSD(T) usually lay towards the others.", "ωB97M-V": 9.37, "PBE0-D3(BJ)": 10.0, "r²SCAN-D4": 10.92, "B2GP-PLYP-D3(BJ)": 11.38}], "agreement": {"margin": 0.05, "all methods": {"on_each_member's_sign": {"agree": 5, "disagree": 0}, "on_each_pair's_order": {"agree": 8, "disagree": 1, "too_close_to_tell": 1}}, "PBE0-D3(BJ) against ωB97M-V": {"on_each_member's_sign": {"agree": 5, "disagree": 0}, "on_each_pair's_order": {"agree": 8, "disagree": 1, "too_close_to_tell": 1}, "mean_difference": 0.488, "mean_absolute_difference_as_percent_of_the_mean_size": 6.1, "mean_absolute_difference_in_changes_between_members_as_percent_of_their_mean_size": 25.9}, "r²SCAN-D4 against ωB97M-V": {"on_each_member's_sign": {"agree": 5, "disagree": 0}, "on_each_pair's_order": {"agree": 8, "disagree": 1, "too_close_to_tell": 1}, "mean_difference": 1.25, "mean_absolute_difference_as_percent_of_the_mean_size": 15.6, "mean_absolute_difference_in_changes_between_members_as_percent_of_their_mean_size": 77.3}, "B2GP-PLYP-D3(BJ) against ωB97M-V": {"on_each_member's_sign": {"agree": 5, "disagree": 0}, "on_each_pair's_order": {"agree": 8, "disagree": 1, "too_close_to_tell": 1}, "mean_difference": 0.664, "mean_absolute_difference_as_percent_of_the_mean_size": 10.9, "mean_absolute_difference_in_changes_between_members_as_percent_of_their_mean_size": 132.6}, "CCSD(T) against ωB97M-V": {"on_each_member's_sign": {"agree": 4, "disagree": 0}, "on_each_pair's_order": {"agree": 4, "disagree": 0, "too_close_to_tell": 2}, "mean_difference": 0.115, "mean_absolute_difference_as_percent_of_the_mean_size": 3.5, "mean_absolute_difference_in_changes_between_members_as_percent_of_their_mean_size": 107.3}}}, {"quantity": "the threshold at 0 K of dissociative attachment, with the electron on what remains, in eV", "methods_and_checks": ["A threshold is the least energy that an electron has to bring for the parts at rest, with no barrier or resonance calculated, and a negative one means that the step gives out energy. Single points in PySCF, in a triple-zeta basis with diffuse functions (quadruple zeta for CCSD(T)), on ωB97X-D3(BJ) structures, with a shared spin–orbit shift and, unless the value is vertical, zero-point energy. A member may never have been made. Each ion has the lowest form that any start reached. Other isomers weren't searched for, and may lie lower. Thresholds of attachment aren't checked against measurements."], "members": [{"member": "e⁻ + MnH(CO) → MnH⁻ + CO", "note": "In the reference determinant of CCSD(T), MnH(CO) is a mixture of spins (⟨S²⟩ is 6.69, against 6.00 for a pure quintet), which makes CCSD(T) and B2GP-PLYP-D3(BJ) less sure.", "ωB97M-V": -0.22, "PBE0-D3(BJ)": 0.18, "r²SCAN-D4": 0.41, "B2GP-PLYP-D3(BJ)": -0.26, "CCSD(T)": -0.32}, {"member": "e⁻ + MnH(CO)2 → MnH(CO)⁻ + CO", "note": "The methods disagree on the spin of MnH(CO)2: the triplet is lower in r²SCAN-D4 and B2GP-PLYP-D3(BJ), by up to 0.12 eV. The relaxed MnH(CO)2 is taken as the quintet in every method. In the reference determinant of B2GP-PLYP-D3(BJ), MnH(CO)2 is a mixture of spins (⟨S²⟩ is 6.59, against 6.00 for a pure quintet), which makes B2GP-PLYP-D3(BJ) less sure. Its own record has more doubts.", "ωB97M-V": -0.15, "PBE0-D3(BJ)": 0.16, "r²SCAN-D4": 0.25, "B2GP-PLYP-D3(BJ)": 0.11, "CCSD(T)": -0.05}, {"member": "e⁻ + MnH(CO)3 → MnH(CO)2⁻ + CO", "note": "The methods disagree on the spin of MnH(CO)3: the singlet is lower in B2GP-PLYP-D3(BJ), by up to 0.39 eV. The relaxed MnH(CO)3 is taken as the triplet in every method. In the reference determinant of CCSD(T), MnH(CO)3 is a mixture of spins (⟨S²⟩ is 2.23, against 2.00 for a pure triplet), which makes CCSD(T) and B2GP-PLYP-D3(BJ) less sure. Its own record has more doubts.", "ωB97M-V": -0.49, "PBE0-D3(BJ)": -0.36, "r²SCAN-D4": -0.12, "B2GP-PLYP-D3(BJ)": 0.14, "CCSD(T)": -0.34}, {"member": "e⁻ + MnH(CO)4 → MnH(CO)3⁻ + CO", "note": "The double hybrid lies 1.32 eV outside the other functionals' range for this value. Either side may be wrong, as where one determinant describes a species badly. In ωB97M-V, MnH(CO)3⁻ is a mixture of spins (⟨S²⟩ is 1.44, against 0.75 for a pure doublet), and no energy is corrected for that.", "ωB97M-V": -0.12, "PBE0-D3(BJ)": -0.22, "r²SCAN-D4": -0.08, "B2GP-PLYP-D3(BJ)": 1.24, "CCSD(T)": 0.16}, {"member": "e⁻ + MnH(CO)5 → MnH(CO)4⁻ + CO", "ωB97M-V": -0.25, "PBE0-D3(BJ)": -0.36, "r²SCAN-D4": -0.47, "B2GP-PLYP-D3(BJ)": -0.59}], "agreement": {"margin": 0.05, "all methods": {"on_each_member's_sign": {"agree": 1, "disagree": 4}, "on_each_pair's_order": {"agree": 2, "disagree": 5, "too_close_to_tell": 3}}, "PBE0-D3(BJ) against ωB97M-V": {"on_each_member's_sign": {"agree": 3, "disagree": 2}, "on_each_pair's_order": {"agree": 5, "disagree": 1, "too_close_to_tell": 4}, "mean_difference": 0.126, "mean_absolute_difference_as_percent_of_the_mean_size": 85.4, "mean_absolute_difference_in_changes_between_members_as_percent_of_their_mean_size": 170.2}, "r²SCAN-D4 against ωB97M-V": {"on_each_member's_sign": {"agree": 3, "disagree": 2}, "on_each_pair's_order": {"agree": 4, "disagree": 3, "too_close_to_tell": 3}, "mean_difference": 0.244, "mean_absolute_difference_as_percent_of_the_mean_size": 135.0, "mean_absolute_difference_in_changes_between_members_as_percent_of_their_mean_size": 245.2}, "B2GP-PLYP-D3(BJ) against ωB97M-V": {"on_each_member's_sign": {"agree": 2, "disagree": 3}, "on_each_pair's_order": {"agree": 5, "disagree": 2, "too_close_to_tell": 3}, "mean_difference": 0.374, "mean_absolute_difference_as_percent_of_the_mean_size": 213.8, "mean_absolute_difference_in_changes_between_members_as_percent_of_their_mean_size": 484.5}, "CCSD(T) against ωB97M-V": {"on_each_member's_sign": {"agree": 2, "disagree": 1, "too_close_to_tell": 1}, "on_each_pair's_order": {"agree": 4, "disagree": 0, "too_close_to_tell": 2}, "mean_difference": 0.107, "mean_absolute_difference_as_percent_of_the_mean_size": 64.3, "mean_absolute_difference_in_changes_between_members_as_percent_of_their_mean_size": 100.8}}}]}